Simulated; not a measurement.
{"formula": "C30H22Co2N4O10", "space_group": "P-1", "property": "relaxed structure and formation energy", "method": {"name": "r²SCAN+rVV10", "program": "dft", "known_error": "On molecular and organic crystals with hydrogen in our tests, none with a Hubbard U, it put 14 formation energies 0.1 eV per atom below their measured enthalpies, and made volumes 5% too small, on average. Its competing phases and elements may have used any of our builds. Put on one zero, their energies agreed within 0.13 meV per atom in nine of ten, but about one magnetic run in fifty ended in another state."}, "notes": ["The hull is built from a list of measured and predicted phases of these elements, in the same method. Most of those were relaxed by a learned potential and then loosely by DFT, which in a few left the potential's cell as it was.", "In our tests the cohesive energies of 22 transition metals missed by 0.4 eV per atom on average, and a compound carries its elements' errors in proportion.", "The formation energy leaves out zero-point energy, which matters with so much hydrogen.", "An organic compound can lie far above the hull and still keep, since its bonds change only over high barriers.", "The groups are judged by their atoms' distances, and leave out bonds to metals.", "A label such as N1 counts that element's sites, in the structure's order.", "The formation energy is relative to N₂ molecules, H₂ molecules, ferromagnetic fcc Co (lower in r²SCAN+rVV10 than its usual form), graphite and O₂ molecules.", "Our list of phases has no other structure of this formula, so none was compared.", "Without a U, the gap in r²SCAN+rVV10 of a compound with moments on an open d shell can be several times too narrow.", "r²SCAN+rVV10 can choose the wrong magnetic order, or give one to a crystal that really has none."], "values": {"formation_energy_eV_per_atom": -0.322, "energy_above_hull_meV_per_atom": 189, "cohesive_energy_eV_per_atom": 5.33, "band_gap_eV": 1.76, "gap_is_direct": true, "least_direct_gap_eV": 1.76, "density_g_per_cm3": 1.86, "volume_Å3_per_atom": 9.41, "magnetic_order": "antiferromagnetic", "kind_of_order_is_decided_in_this_method": true, "net_moment_μB_per_formula_unit": 0.0, "covalent_groups_of_non_metals_per_formula_unit": {"C10H8N2": 2, "C10H2O8": 1, "H2O": 2}, "dimensions_of_bonding": 1, "is_polar": false, "nearest_neighbours_Å": {"H–O": 0.97, "H–C": 1.08, "C–O": 1.24, "N–C": 1.33, "C–C": 1.38, "N–Co": 2.03}, "neighbours": {"N1 and N2": "2 C at 1.33 to 1.35 Å (119 to 120° apart) and 1 Co at 2.03 to 2.11 Å", "H1, H2, H3, H4, H6, H7, H8, H10 and H11": "1 C at 1.08 to 1.09 Å", "H5": "1 O at 1.00 Å, facing 1 O at 1.59 Å (O–H···O 170°)", "H9": "1 O at 0.97 Å, facing 1 O at 1.89 Å (O–H···O 138°)", "Co": "2 N at 2.03 and 2.11 Å and 4 O (3 at 2.05 to 2.08 and 1 at 2.37 Å)", "C1, C3, C5, C8, C11, C12 and C13": "1 H at 1.08 Å and 2 C at 1.38 to 1.39 Å (C–C–C 118 to 121°)", "C2 and C9": "1 H at 1.08 to 1.09 Å, 1 N at 1.33 to 1.34 Å and 1 C at 1.38 to 1.39 Å (N–C–C 122°)", "C4 and C14": "2 O at 1.24 to 1.28 Å (121 to 125° apart) and 1 C at 1.50 Å", "C6 and C7": "1 N at 1.35 Å and 2 C at 1.39 to 1.47 Å", "C10 and C15": "3 C at 1.39 to 1.50 Å", "O1 and O3": "1 C at 1.27 to 1.28 Å and 1 Co at 2.05 to 2.07 Å (C–O–Co 96 to 119°)", "O2": "1 C at 1.24 Å and 1 Co at 2.37 Å (C–O–Co 83°)", "O4": "2 H at 0.97 and 1.00 Å (111° apart) and 1 Co at 2.08 Å", "O5": "1 C at 1.25 Å"}, "shortest_distances_of_other_pairs_Å": {"Co–C": 2.55}, "lowest_mixture_of_other_formulas": [{"formula": "(NH4)2CO3·H2O", "space_group": "Pnma", "share_of_atoms": 0.5, "formation_energy_eV_per_atom": -0.855, "structure_is_from": "OQMD"}, {"formula": "C", "share_of_atoms": 0.412}, {"formula": "H2O", "space_group": "R-3", "share_of_atoms": 0.044, "formation_energy_eV_per_atom": -1.067, "structure_is_from": "the Materials Project"}, {"formula": "Co3O4", "space_group": "Fd-3m", "share_of_atoms": 0.026, "formation_energy_eV_per_atom": -1.409, "structure_is_from": "the Materials Project"}, {"formula": "Co", "share_of_atoms": 0.018}], "energy_above_that_mixture_meV_per_atom": 189}, "structure": {"cell": {"a": 7.38, "b": 8.815, "c": 10.623, "alpha": 79.4, "beta": 74.11, "gamma": 76.17}, "sites": [["N", "2i", 0.1324, 0.4488, 0.1939], ["N", "2i", 0.2794, 0.691, 0.0766], ["H", "2i", -0.0034, 0.0983, 0.2671], ["H", "2i", 0.0124, 0.3284, 0.3705], ["H", "2i", 0.1016, 0.1108, 0.0218], ["H", "2i", 0.1663, 1.0077, 0.4938], ["H", "2i", 0.2384, 0.4217, 0.4726], ["H", "2i", 0.2458, 0.3334, 0.8912], ["H", "2i", 0.3298, 0.9027, 0.0968], ["H", "2i", 0.3626, 0.5321, 0.7969], ["H", "2i", 0.4141, 0.5131, 0.4011], ["H", "2i", 0.445, 0.9788, 0.8533], ["H", "2i", 0.4721, 0.7827, 0.7021], ["Co", "2i", 0.1661, 0.6413, 0.2723], ["C", "2i", 0.0545, 0.1975, 0.2076], ["C", "2i", 0.0633, 0.3241, 0.2648], ["C", "2i", 0.116, 0.2028, 0.0712], ["C", "2i", 0.1754, 0.2061, 0.6495], ["C", "2i", 0.194, 0.3289, -0.0026], ["C", "2i", 0.2024, 0.4496, 0.0627], ["C", "2i", 0.2825, 0.5888, 0.9956], ["C", "2i", 0.3125, 1.0059, 0.4969], ["C", "2i", 0.3384, 0.826, 0.0256], ["C", "2i", 0.3484, 0.1054, 0.5709], ["C", "2i", 0.3549, 0.6178, 0.8601], ["C", "2i", 0.4039, 0.8661, 0.8912], ["C", "2i", 0.4156, 0.7585, 0.8075], ["C", "2i", 0.4164, 0.7877, 0.3554], ["C", "2i", 0.4611, 0.9004, 0.4267], ["O", "2i", 0.0989, 0.3379, 0.5929], ["O", "2i", 0.0949, 0.1523, 0.7621], ["O", "2i", 0.2455, 0.8111, 0.3417], ["O", "2i", 0.3154, 0.467, 0.3873], ["O", "2i", 0.4511, 0.3246, 0.6828]], "relaxed_in": "r²SCAN+rVV10", "before_relaxation": {"source": "a measured one from the Crystallography Open Database", "space_group": "P-1", "cell": {"a": 7.586, "b": 8.984, "c": 10.673, "alpha": 80.44, "beta": 72.91, "gamma": 77.1}, "sites": [["N", "2i", 0.1291, 0.4521, 0.1966], ["N", "2i", 0.2814, 0.6891, 0.077], ["H", "2i", 0.005, 0.1215, 0.2584], ["H", "2i", 0.012, 0.3289, 0.3572], ["H", "2i", 0.1077, 0.1292, 0.0308], ["H", "2i", 0.199, 0.9984, 0.4944], ["H", "2i", 0.225, 0.427, 0.4632], ["H", "2i", 0.2395, 0.3344, 0.9091], ["H", "2i", 0.3428, 0.889, 0.0789], ["H", "2i", 0.3562, 0.5417, 0.8074], ["H", "2i", 0.382, 0.507, 0.413], ["H", "2i", 0.4472, 0.9481, 0.8546], ["H", "2i", 0.4614, 0.7687, 0.717], ["Co", "2i", 0.1696, 0.643, 0.2774], ["C", "2i", 0.0519, 0.2058, 0.2076], ["C", "2i", 0.0584, 0.3301, 0.2662], ["C", "2i", 0.1161, 0.2093, 0.0727], ["C", "2i", 0.1734, 0.1956, 0.652], ["C", "2i", 0.1927, 0.3317, 0.0002], ["C", "2i", 0.1994, 0.4516, 0.0651], ["C", "2i", 0.2813, 0.5879, 0.9971], ["C", "2i", 0.3203, 0.9988, 0.4971], ["C", "2i", 0.3435, 0.8193, 0.0233], ["C", "2i", 0.3478, 0.1008, 0.571], ["C", "2i", 0.3517, 0.6144, 0.8615], ["C", "2i", 0.4086, 0.855, 0.8891], ["C", "2i", 0.4148, 0.7492, 0.8078], ["C", "2i", 0.4285, 0.7804, 0.3581], ["C", "2i", 0.4688, 0.8974, 0.4269], ["O", "2i", 0.0919, 0.3149, 0.5936], ["O", "2i", 0.103, 0.148, 0.7657], ["O", "2i", 0.2711, 0.8082, 0.3327], ["O", "2i", 0.2919, 0.4764, 0.3981], ["O", "2i", 0.4511, 0.3372, 0.6647]]}}, "measured": ["Measured at an unlisted temperature: a = 7.586 Å, b = 8.984 Å, c = 10.673 Å, α = 80.44°, β = 72.91° and γ = 77.10° (Xiao et al., Acta Crystallographica C, 2004; COD 2013895). The relaxed volume is 5.0% smaller. In the measured cell, the relaxed fractional coordinates put every atom within 0.28 Å of its measured place."], "notes_on_the_results": {"notes": ["DFT reaches this structure both by itself and after a learned potential has taken the relaxation's first steps. No distortion of lower symmetry was looked for, except any that an order of spins or orbitals brings, so the crystal may be unstable against one.", "The lowest orders that were compared lie within 1 meV per magnetic atom of each other, so in this method the crystal would order only below about 10 K, if at all, unless other pairs of spins couple more strongly.", "The strongest bonds, judged by their lengths, form chains, and the shortest contact between those is H–O at 1.59 Å. Between atoms other than H it is O–O at 2.58 Å.", "The band gap is direct, at the zone-boundary point k = (0.5, 0, 0). The valence bands are as high at the zone-boundary point k = (0.5, 0.5, 0), to within 0.01 eV. Here k is in the reciprocal axes of the conventional cell."]}, "run_times": {"relaxation_and_ground_state": ["The learned potential PET-OMat, first guess at the structure, which DFT may not use (68 atoms): 39 s on 4 vCPUs (AMD EPYC).", "r²SCAN+rVV10 single point, 24 runs: from 7 s (68 atoms, 12 k-points, light settings) to 24 s (68 atoms, 18 k-points, spin-polarised) on 16 vCPUs (AMD EPYC), summing to 7.1 min.", "r²SCAN+rVV10 relaxation, 9 runs (68 atoms): from 24 s (18 k-points, spin-polarised, 2 steps) to 1.9 min (18 k-points, spin-polarised, 17 steps) on 16 vCPUs (AMD EPYC), summing to 11 min.", "r²SCAN+rVV10 single point with band energies, 2 runs (68 atoms, 60 k-points, spin-polarised): 2.6 min (bands at 54 k-points) and 2.9 min (bands at 78 k-points) on 16 vCPUs (AMD EPYC).", "Together these used 6.3 vCPU-hours."]}}